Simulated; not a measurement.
{"formula": "Ca2Al2SiO7", "space_group": "P2_1", "property": "surface energy and band edges", "of": {"face": "(0 0 1)", "termination": "O, with CaSiO at 0.23 Å beneath it as cut"}, "method": {"name": "r²SCAN on a slab, with HSE06 for the band edges that are marked so", "program": "dft", "known_error": "In our tests on ten faces, ionisation energies were on average 0.4 eV off in HSE06 and 0.8 in r²SCAN, and up to 1.1 and 1.7 too low (MgO), and seven faces' affinities 0.3 and 0.4 eV off on average, and up to 0.9 and 1.2; the surface energy is untested."}, "notes": ["The band edges are the crystal's own, and leave out the face's states in the gap.", "The cut breaks 15.5 Ca–O (2.43 to 2.82 Å) and 5.2 Si–O (1.65 Å) bonds per nm², for the two new faces together.", "The slab is bare and stoichiometric. A learned potential (PET-OMat) chose its cut and starting positions, from which r²SCAN relaxed it, with its middle held. A reconstruction may have been missed.", "The remaining notes are on the crystal's structure and ground state.", "The gap in r²SCAN is typically 20 to 30% too narrow, by our tests."], "caution": "Some of these results are doubtful; see the notes after them.", "structure": {"cell": {"a": 5.044, "b": 7.674, "c": 7.698, "beta": 90.76}, "sites": [["Ca", "2a", 0.0042, 0, 0.3974], ["Ca", "2a", 0.0213, 0.32, 0.0721], ["Al", "2a", 0.4626, 0.5251, 0.8938], ["Al", "2a", 0.4982, 0.6662, 0.256], ["Si", "2a", 0.4472, 0.8114, 0.6068], ["O", "2a", 0.1978, 0.0247, 0.1119], ["O", "2a", 0.236, 0.3097, 0.3968], ["O", "2a", 0.2996, 0.7491, 0.425], ["O", "2a", 0.3023, 0.3338, 0.8216], ["O", "2a", 0.3077, 0.5741, 0.0902], ["O", "2a", 0.3105, 0.0008, 0.6441], ["O", "2a", 0.3204, 0.6832, 0.7535]], "relaxed_in": "r²SCAN", "starting_structure": "a calculated one from the Alexandria database", "slab": {"atoms": 72, "thickness_A": 23.1, "surface_cell": {"a": 5.04, "b": 7.67, "gamma": 90.0}}}, "values": {"surface_energy_J_per_m2": 1.66, "ionisation_energy_eV": 7.19, "electron_affinity_eV": 2.08, "ionisation_energy_hse06_eV": 7.99, "electron_affinity_hse06_eV": 1.87, "gap_at_face_eV": 4.38, "filled_surface_states_above_valence_top_eV": 0.73, "tensile_surface_stress_averaged_over_directions_N_per_m": -1.3, "outer_atoms_move_out_from_slab_middle_A": {"O": -0.57}}, "ground_state": {"method": "r²SCAN", "program": "dft", "energy_above_hull_meV_per_atom": 0, "magnetic_order": "none"}, "notes_on_the_results": {"notes": ["Relaxing forms new Si–O bonds of 1.78 Å in place of severed ones.", "It moves O atoms by up to 1.3 Å, so the values are of a face that has rearranged, and may no longer end as it was cut.", "The surface stress isn't converged with thickness: a thinner slab gives -1.1 N/m.", "Another cut of this face gives 1.76 J/m².", "The remaining notes are on the crystal's structure and ground state.", "Learned potentials relaxed some other structures of this formula and put them higher, and DFT didn't calculate them, so one may still be lower."]}, "run_times": {"this_property": ["The learned potential PET-OMat, first guess at the structure, which DFT may not use (24 atoms): 11 s on 4 vCPUs (AMD EPYC).", "The learned potential PET-OMat, screening and relaxations of candidate slabs, 3 runs (at most 128 atoms): from 3.0 min (1 face) to 14 min (13 faces) on 16 vCPUs (AMD EPYC), summing to 23 min.", "r²SCAN relaxation in a fixed cell, 8 runs (cell with vacuum): from 30 s (48 atoms, 12 k-points, 6 steps) to 2.4 min (72 atoms, 12 k-points, 12 steps) on 16 vCPUs, summing to 8.8 min.", "r²SCAN single point, 10 runs (cell with vacuum): from 17 s (72 atoms, 4 k-points) to 55 s (120 atoms, 9 k-points) on 16 vCPUs (Intel Xeon), summing to 6.0 min.", "r²SCAN single point, 5 runs: from 29 s (24 atoms, 45 k-points) to 67 s (48 atoms, 6 k-points, cell with vacuum) on 4 vCPUs (Intel Xeon), summing to 3.9 min.", "r²SCAN single point with band energies, 4 runs (cell with vacuum): from 90 s (72 atoms, 12 k-points, bands at 22 k-points) to 3.0 min (96 atoms, 9 k-points, bands at 16 k-points) on 16 vCPUs (Intel Xeon), summing to 8.5 min.", "r²SCAN single point with band energies, 2 runs (24 atoms, bands at 1 k-point): 18 s (16 k-points) and 31 s (36 k-points) on 4 vCPUs (Intel Xeon).", "HSE06 single point (24 atoms, 16 k-points): 18 s on 16 vCPUs (AMD EPYC).", "HSE06 single point, 4 runs (cell with vacuum): from 95 s to 1.9 min (both of those: 72 atoms, 4 k-points) on 16 vCPUs (Intel Xeon), summing to 6.8 min.", "Together these used 14 vCPU-hours.", "These runs were for 4 cuts of its faces together."]}}